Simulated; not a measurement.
{"formula": "CeRh3", "space_group": "Pm-3m", "property": "electron–phonon coupling and superconductivity", "method": {"name": "Harmonic phonons and their coupling to the electrons by linear response in r²SCAN, without spin–orbit coupling, and then the isotropic Eliashberg equations, with an assumed μ* of 0.13, the conventional value (arXiv:cond-mat/9604124), which we take at the phonons' root mean square energy", "program": "dft", "known_error": "In our tests on 39 superconductors it gave 0.3 to 5.5 times the measured transition temperature, and typically 1.3 times, on 20 its λ was typically 1.5 times the value inferred from experiment, and a few metals that hardly superconduct, or don't, got transitions of up to 12 K, but no crystal in those tests has f electrons among its bands."}, "notes": ["The mesh of phonons stands for a supercell 12 Å wide. The electrons' smearing of 0.4 eV, with which the phonons were calculated, can hide a weak charge-density wave. For the sums over the Fermi surface, the phonons and their coupling were interpolated onto a much denser mesh.", "The anisotropic transition temperature is from equations that let the gap vary over the Fermi surface, and follow the density of states away from the Fermi level.", "r²SCAN treats the f electrons of Ce as ordinary band electrons, which is wrong where they are nearly localised. Their repulsion, which is left out, makes them heavier, and can break pairs or bind them without phonons, so the real heat capacity and transition may be quite different. Spin–orbit coupling is left out, which may matter with Ce.", "A transition temperature of zero means that none was found down to 0.1 K.", "The remaining notes are on the crystal's structure and ground state.", "r²SCAN leaves the 4f electron of trivalent Ce at the Fermi level, which can make an insulator a metal. A partly filled 4f shell has several states in r²SCAN, and a calculation can end in one that is up to 0.1 eV per atom above the lowest."], "caution": "Some of these results are doubtful; see the notes after them.", "structure": {"cell": {"a": 4.032}, "sites": [["Ce", "1a", 0, 0, 0], ["Rh", "3c", 0, 0.5, 0.5]], "relaxed_in": "r²SCAN", "starting_structure": "a measured one from the Crystallography Open Database"}, "values": {"electron_phonon_coupling_lambda": 0.32, "lambda_by_the_element_that_moves": {"Ce": 0.09, "Rh": 0.24}, "three_lowest_branches_share_of_lambda_percent": 34, "most_strongly_coupled_share_of_the_zone_that_gives_half_of_lambda_percent": 44, "superconducting_temperature_K": 0.0, "superconducting_temperature_at_other_mu_star_K": {"0.10": 0.15, "0.16": 0}, "superconducting_temperature_anisotropic_K": 0.12, "sommerfeld_coefficient_with_phonon_enhancement_mJ_per_K2_per_mol_of_formula_units": 9.8, "states_of_both_spins_at_fermi_level_per_eV_per_atom": 0.78, "plasma_energy_eV": 5.5, "root_mean_square_fermi_speed_1e6_m_per_s": 0.49, "coupling_weighted_logarithmic_mean_phonon_energy_meV": 14, "coupling_weighted_root_mean_square_phonon_energy_meV": 16, "lambda_times_mean_square_phonon_energy_meV2": 78, "phonon_energy_below_which_half_of_lambda_lies_meV": 15, "highest_phonon_energy_meV": 25}, "measured": ["Measured: Sommerfeld coefficient 3.5 mJ/(K²·mol of atoms) (extrapolated from above 6.5 K).", "Measured: Sommerfeld coefficient 3.5 mJ/(K²·mol of atoms) (AuCu3 type)."], "ground_state": {"method": "r²SCAN", "program": "dft", "energy_above_hull_meV_per_atom": 0, "magnetic_order": "none"}, "notes_on_the_results": {"notes": ["With an eighth of the points on the mesh for the Fermi surface, λ comes out 2% lower. The full mesh's density of states is within 3% of the converged one. The phonons' own mesh wasn't refined. The phonons were calculated directly at none of the wavevectors that would double the primitive cell, so an instability there could be missed.", "The remaining notes are on the crystal's structure and ground state.", "Learned potentials relaxed some other structures of this formula and put them higher, and DFT didn't calculate them, so one may still be lower."]}, "run_times": {"this_property": ["r²SCAN single point (4 atoms, 128 k-points): 5 s on 4 vCPUs (AMD EPYC).", "r²SCAN relaxation, 2 runs (4 atoms): 9 s (9×9×9 k-mesh, 4 steps) and 11 s (3,456 k-points, 2 steps) on 4 vCPUs (AMD EPYC).", "r²SCAN DFPT electron–phonon coupling with its ground state, Boltzmann resistivity and Eliashberg equations (4 atoms, 9×9×9 k-mesh, 3×3×3 q-mesh, 24×24×24 fine k- and q-mesh): 4.0 min on 16 vCPUs (AMD EPYC).", "Together these used 66 vCPU-minutes."]}}